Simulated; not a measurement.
{"series": "Defects on In's site in InP, at a charge of +1, as scatterers of heat", "what_changes": "the guest", "about": "These values are gathered from the members' own records, and the series may have further members that aren't given here. A pair of members is compared in the methods that have both. The methods disagree on it if two put it in opposite orders, each by more than any stated margin, and it's otherwise too close to tell if one is within that margin. Signs are counted likewise. A percentage is null where the mean size is within the margin. Agreement between methods doesn't show that they're right.", "quantities": [{"quantity": "the thermal resistivity that 1e20 defects per cm³ add at 300 K, in m K/kW", "methods_and_checks": ["Each value is from VASP's force constants in that method, our T-matrix for one defect, and phono3py's Boltzmann equation, with our own sum over the three lowest branches. HSE06 and PBEsol take part of their force constants from r²SCAN, so the three aren't independent. Scattering by free carriers is left out, and for dopants that give them the measured added resistivity is typically four times r²SCAN's. For other impurities r²SCAN's is typically off by a factor of 1.6, either way. Both missed our pass mark of 1.5. Defects nearly always lower the conductivity, so the tally of signs says little here."], "members": [{"member": "C", "r²SCAN": 24.0, "HSE06": 22.2, "PBEsol": 25.3}, {"member": "Si", "r²SCAN": 16.8, "HSE06": 15.3, "PBEsol": 17.5}, {"member": "Ti", "r²SCAN": 19.3, "HSE06": 19.1, "PBEsol": 25.0}, {"member": "Ge", "r²SCAN": 11.5, "HSE06": 10.2, "PBEsol": 12.1}, {"member": "As", "r²SCAN": 35.9, "HSE06": 35.1, "PBEsol": 30.5}, {"member": "Zr", "r²SCAN": 16.6, "HSE06": 15.9, "PBEsol": 22.8}, {"member": "Mo", "r²SCAN": 11.6, "HSE06": 10.7, "PBEsol": 15.8}, {"member": "Ru", "r²SCAN": 13.5, "HSE06": 11.7, "PBEsol": 15.5}, {"member": "Sn", "r²SCAN": 3.39, "HSE06": 2.76, "PBEsol": 3.87}, {"member": "Sb", "note": "It's rough in HSE06, for a reason that its own record gives.", "r²SCAN": 33.1, "HSE06": 31.9, "PBEsol": 28.4}, {"member": "Hf", "r²SCAN": 15.9, "HSE06": 16.1, "PBEsol": 21.8}, {"member": "W", "r²SCAN": 12.6, "HSE06": 11.5, "PBEsol": 16.4}, {"member": "Pb", "r²SCAN": 18.9, "HSE06": 17.4, "PBEsol": 19.5}], "agreement": {"all methods": {"on_each_member's_sign": {"agree": 13, "disagree": 0}, "on_each_pair's_order": {"agree": 71, "disagree": 7}}, "HSE06 against r²SCAN": {"on_each_member's_sign": {"agree": 13, "disagree": 0}, "on_each_pair's_order": {"agree": 75, "disagree": 3}, "mean_difference": -1.02, "mean_absolute_difference_as_percent_of_the_mean_size": 5.8, "mean_absolute_difference_in_changes_between_members_as_percent_of_their_mean_size": 7.1}, "PBEsol against r²SCAN": {"on_each_member's_sign": {"agree": 13, "disagree": 0}, "on_each_pair's_order": {"agree": 72, "disagree": 6}, "mean_difference": 1.64, "mean_absolute_difference_as_percent_of_the_mean_size": 17.8, "mean_absolute_difference_in_changes_between_members_as_percent_of_their_mean_size": 42.1}}}, {"quantity": "the fall in the conductivity, as a mean over directions, at 300 K with 1e20 defects per cm³, in per cent", "methods_and_checks": ["Each value is from VASP's force constants in that method, our T-matrix for one defect, and phono3py's Boltzmann equation, with our own sum over the three lowest branches. HSE06 and PBEsol take part of their force constants from r²SCAN, so the three aren't independent. Scattering by free carriers is left out, and for dopants that give them the measured added resistivity is typically four times r²SCAN's. For other impurities r²SCAN's is typically off by a factor of 1.6, either way. Both missed our pass mark of 1.5. Defects nearly always lower the conductivity, so the tally of signs says little here."], "members": [{"member": "C", "r²SCAN": 60.4, "HSE06": 60.9, "PBEsol": 57.1}, {"member": "Si", "r²SCAN": 51.6, "HSE06": 51.7, "PBEsol": 47.8}, {"member": "Ti", "r²SCAN": 55.0, "HSE06": 57.3, "PBEsol": 56.7}, {"member": "Ge", "r²SCAN": 42.2, "HSE06": 41.7, "PBEsol": 38.8}, {"member": "As", "r²SCAN": 69.5, "HSE06": 71.1, "PBEsol": 61.6}, {"member": "Zr", "r²SCAN": 51.2, "HSE06": 52.8, "PBEsol": 54.5}, {"member": "Mo", "r²SCAN": 42.5, "HSE06": 43.0, "PBEsol": 45.3}, {"member": "Ru", "r²SCAN": 46.1, "HSE06": 45.0, "PBEsol": 44.9}, {"member": "Sn", "r²SCAN": 17.7, "HSE06": 16.2, "PBEsol": 16.9}, {"member": "Sb", "note": "It's rough in HSE06, for a reason that its own record gives.", "r²SCAN": 67.7, "HSE06": 69.1, "PBEsol": 59.8}, {"member": "Hf", "r²SCAN": 50.2, "HSE06": 53.1, "PBEsol": 53.3}, {"member": "W", "r²SCAN": 44.4, "HSE06": 44.6, "PBEsol": 46.2}, {"member": "Pb", "r²SCAN": 54.5, "HSE06": 55.0, "PBEsol": 50.6}], "agreement": {"margin": 1.0, "all methods": {"on_each_member's_sign": {"agree": 13, "disagree": 0}, "on_each_pair's_order": {"agree": 67, "disagree": 4, "too_close_to_tell": 7}}, "HSE06 against r²SCAN": {"on_each_member's_sign": {"agree": 13, "disagree": 0}, "on_each_pair's_order": {"agree": 72, "disagree": 1, "too_close_to_tell": 5}, "mean_difference": 0.654, "mean_absolute_difference_as_percent_of_the_mean_size": 2.3, "mean_absolute_difference_in_changes_between_members_as_percent_of_their_mean_size": 10.5}, "PBEsol against r²SCAN": {"on_each_member's_sign": {"agree": 13, "disagree": 0}, "on_each_pair's_order": {"agree": 67, "disagree": 4, "too_close_to_tell": 7}, "mean_difference": -1.5, "mean_absolute_difference_as_percent_of_the_mean_size": 6.9, "mean_absolute_difference_in_changes_between_members_as_percent_of_their_mean_size": 31.9}}}, {"quantity": "the guest's mean stiffness against being moved alone, as a change in per cent from that of the atom that it replaces", "methods_and_checks": ["Each value is from VASP's force constants in that method, our T-matrix for one defect, and phono3py's Boltzmann equation, with our own sum over the three lowest branches. HSE06 and PBEsol take part of their force constants from r²SCAN, so the three aren't independent. Scattering by free carriers is left out, and for dopants that give them the measured added resistivity is typically four times r²SCAN's. For other impurities r²SCAN's is typically off by a factor of 1.6, either way. Both missed our pass mark of 1.5."], "members": [{"member": "C", "r²SCAN": 16.0, "HSE06": 30.0, "PBEsol": 21.0}, {"member": "Si", "r²SCAN": 33.0, "HSE06": 36.0, "PBEsol": 32.0}, {"member": "Ti", "r²SCAN": 36.0, "HSE06": 33.0, "PBEsol": 36.0}, {"member": "Ge", "r²SCAN": 22.0, "HSE06": 25.0, "PBEsol": 21.0}, {"member": "As", "r²SCAN": -10.0, "HSE06": -2.0, "PBEsol": -4.0}, {"member": "Zr", "r²SCAN": 42.0, "HSE06": 40.0, "PBEsol": 43.0}, {"member": "Mo", "r²SCAN": 67.0, "HSE06": 59.0, "PBEsol": 80.0}, {"member": "Ru", "r²SCAN": 89.0, "HSE06": 84.0, "PBEsol": 100.0}, {"member": "Sn", "r²SCAN": 18.0, "HSE06": 21.0, "PBEsol": 17.0}, {"member": "Sb", "note": "It's rough in HSE06, for a reason that its own record gives.", "r²SCAN": -3.0, "HSE06": 2.0, "PBEsol": 1.0}, {"member": "Hf", "r²SCAN": 55.0, "HSE06": 51.0, "PBEsol": 55.0}, {"member": "W", "r²SCAN": 97.0, "HSE06": 92.0, "PBEsol": 113.0}, {"member": "Pb", "r²SCAN": 3.0, "HSE06": 7.0, "PBEsol": 3.0}], "agreement": {"margin": 2.0, "all methods": {"on_each_member's_sign": {"agree": 11, "disagree": 0, "too_close_to_tell": 2}, "on_each_pair's_order": {"agree": 74, "disagree": 2, "too_close_to_tell": 2}}, "HSE06 against r²SCAN": {"on_each_member's_sign": {"agree": 11, "disagree": 0, "too_close_to_tell": 2}, "on_each_pair's_order": {"agree": 75, "disagree": 2, "too_close_to_tell": 1}, "mean_difference": 1.0, "mean_absolute_difference_as_percent_of_the_mean_size": 13.6, "mean_absolute_difference_in_changes_between_members_as_percent_of_their_mean_size": 18.1}, "PBEsol against r²SCAN": {"on_each_member's_sign": {"agree": 12, "disagree": 0, "too_close_to_tell": 1}, "on_each_pair's_order": {"agree": 75, "disagree": 0, "too_close_to_tell": 3}, "mean_difference": 4.08, "mean_absolute_difference_as_percent_of_the_mean_size": 12.0, "mean_absolute_difference_in_changes_between_members_as_percent_of_their_mean_size": 16.4}}}]}